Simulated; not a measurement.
{"formula": "Ba4ZrO6", "space_group": "R-3c", "property": "surface energy and band edges", "of": {"face": "(1 0 -1 1)", "terminations": ["O, with 2 Ba at 0.17 Å beneath it as cut", "Ba, with O at 0.28 Å beneath it as cut"]}, "method": {"name": "r²SCAN on a slab, with HSE06 for the band edges that are marked so", "program": "dft", "known_error": "In our tests on ten faces, ionisation energies were on average 0.4 eV off in HSE06 and 0.8 in r²SCAN, and up to 1.1 and 1.7 too low (MgO), and seven faces' affinities 0.3 and 0.4 eV off on average, and up to 0.9 and 1.2; the surface energy is untested."}, "notes": ["The cut breaks 21.9 Ba–O (2.64 to 2.97 Å) and 1.8 Zr–O (2.14 Å) bonds per nm², for the two new faces together.", "The slab's two sides differ, so its energy and stress are their means, and any pair of numbers is in the order of the terminations.", "The slab is bare and stoichiometric. A learned potential (PET-OMat) chose its cut and starting positions, from which r²SCAN relaxed it, with its middle held. A reconstruction may have been missed.", "The remaining notes are on the crystal's structure and ground state.", "The gap in r²SCAN is typically 20 to 30% too narrow, by our tests."], "structure": {"cell": {"a": 10.412, "c": 12.926}, "sites": [["Ba", "6a", 0, 0, 0.25], ["Ba", "18e", 0.3611, 0, 0.25], ["Zr", "6b", 0, 0, 0], ["O", "36f", 0.0234, 0.1772, 0.4036]], "relaxed_in": "r²SCAN", "starting_structure": "a calculated one from the Materials Project", "slab": {"atoms": 66, "thickness_A": 22.2, "surface_cell": {"a": 7.4, "b": 7.4, "gamma": 90.5}}}, "values": {"mean_surface_energy_J_per_m2": 0.81, "ionisation_energy_eV": [3.31, 3.98], "electron_affinity_eV": [-0.28, 0.39], "ionisation_energy_hse06_eV": [3.94, 4.6], "electron_affinity_hse06_eV": [-0.65, 0.02], "mean_tensile_surface_stress_averaged_over_directions_N_per_m": 0.6, "outer_atoms_move_out_from_slab_middle_A": [{"O": -0.08}, {"Ba": -0.27}]}, "ground_state": {"method": "r²SCAN", "program": "dft", "energy_above_hull_meV_per_atom": 53, "magnetic_order": "none"}, "notes_on_the_results": {"notes": ["The slab's lowest empty level lies 0.9 eV below the crystal's conduction band. It isn't counted as a state of the face, since it is bound by under 0.7 eV, if at all, and so probably spreads into the vacuum.", "Another cut of this face gives 0.86 J/m², as the mean of its two sides."]}, "run_times": {"this_property": ["The learned potential PET-OMat, first guess at the structure, which DFT may not use (22 atoms): 9 s on 4 vCPUs (AMD EPYC).", "The learned potential PET-OMat, screening and relaxations of candidate slabs, 3 runs (at most 128 atoms): from 2.0 min (1 face) to 4.8 min (12 faces) on 16 vCPUs, summing to 8.8 min.", "r²SCAN relaxation in a fixed cell (44 atoms, 6 k-points, cell with vacuum, 5 steps): 17 s on 16 vCPUs (AMD EPYC).", "r²SCAN single point, 3 runs: from 15 s (22 atoms, 36 k-points) to 74 s (44 atoms, 6 k-points, cell with vacuum) on 4 vCPUs, summing to 1.8 min.", "r²SCAN relaxation in a fixed cell, 12 runs (cell with vacuum): from 26 s (66 atoms, 6 k-points, 6 steps) to 86 s (66 atoms, 9 k-points, 8 steps) on 16 vCPUs (AMD EPYC), summing to 9.2 min.", "r²SCAN single point, 20 runs: from 10 s (44 atoms, 16 k-points) to 43 s (66 atoms, 9 k-points, cell with vacuum) on 16 vCPUs (AMD EPYC), summing to 7.9 min.", "r²SCAN single point, 4 runs: from 19 s (22 atoms, 30 k-points) to 40 s (44 atoms, 4 k-points, cell with vacuum) on 4 vCPUs (AMD EPYC), summing to 2.1 min.", "r²SCAN single point with band energies, 6 runs (66 atoms, cell with vacuum): from 43 s (6 k-points, bands at 17 k-points) to 98 s (9 k-points, bands at 20 k-points) on 16 vCPUs, summing to 7.1 min.", "r²SCAN single point with band energies (22 atoms, 3×3×3 k-mesh, bands at 1 k-point): 12 s on 4 vCPUs (AMD EPYC).", "HSE06 single point with band energies (22 atoms, 3×3×3 k-mesh, bands at 2 k-points): 25 s on 16 vCPUs (AMD EPYC).", "HSE06 single point, 6 runs (44 atoms, 4 k-points, cell with vacuum): 52 to 91 s each on 16 vCPUs (AMD EPYC), summing to 6.4 min.", "Together these used 11 vCPU-hours.", "These runs were for 7 cuts of its faces together."]}}